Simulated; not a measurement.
{"series": "AlN with 4 X on cation sites, in a cell of 48 formula units, with the dopants filling whole columns along c, stress-free", "what_changes": "the element X", "about": "These values are gathered from the members' own records, and the series may have further members that aren't given here. A pair of members is compared in the methods that have both. The methods disagree on it if two put it in opposite orders, each by more than any stated margin, and it's otherwise too close to tell if one is within that margin. Signs are counted likewise. A percentage is null where the mean size is within the margin. Agreement between methods doesn't show that they're right.", "quantities": [{"quantity": "the rock salt phase's energy over the wurtzite phase's, in meV per formula unit", "methods_and_checks": ["DFT, from structures that the learned potential PET-MAD proposed. Each semilocal functional has its own relaxations, and any other method is a single point on those of r²SCAN+rVV10. Rock salt's cations are always quasi-random. The nearest checks against measurements follow, for r²SCAN+rVV10. The dopant's share past which rock salt is lower than wurtzite, against where it first appears in films: 33% off on 4 values (mark 25%). This missed our marks. It's 49% against 35 to 40% in AlScN, 37% against 58% in ZnMgO, and 19% against 30% in AlCrN."], "members": [{"member": "B", "r²SCAN+rVV10": 388.7, "r²SCAN": 421.5, "PBEsol": 310.9, "LDA": 304.3, "HSE06": 383.4}, {"member": "Y", "r²SCAN+rVV10": 367.6, "r²SCAN": 409.0, "PBEsol": 263.8, "LDA": 255.2, "HSE06": 358.1}, {"member": "La", "r²SCAN+rVV10": 487.9, "r²SCAN": 522.7, "PBEsol": 380.5, "LDA": 378.2, "HSE06": 480.7}, {"member": "In", "r²SCAN+rVV10": 406.5, "r²SCAN": 449.2, "PBEsol": 317.9, "LDA": 309.4, "HSE06": 404.7}], "agreement": {"margin": 2.0, "all methods": {"on_each_member's_sign": {"agree": 4, "disagree": 0}, "on_each_pair's_order": {"agree": 6, "disagree": 0}}, "r²SCAN against r²SCAN+rVV10": {"on_each_member's_sign": {"agree": 4, "disagree": 0}, "on_each_pair's_order": {"agree": 6, "disagree": 0}, "mean_difference": 37.9, "mean_absolute_difference_as_percent_of_the_mean_size": 9.2, "mean_absolute_difference_in_changes_between_members_as_percent_of_their_mean_size": 9.6}, "PBEsol against r²SCAN+rVV10": {"on_each_member's_sign": {"agree": 4, "disagree": 0}, "on_each_pair's_order": {"agree": 6, "disagree": 0}, "mean_difference": -94.4, "mean_absolute_difference_as_percent_of_the_mean_size": 22.9, "mean_absolute_difference_in_changes_between_members_as_percent_of_their_mean_size": 27.5}, "LDA against r²SCAN+rVV10": {"on_each_member's_sign": {"agree": 4, "disagree": 0}, "on_each_pair's_order": {"agree": 6, "disagree": 0}, "mean_difference": -101.0, "mean_absolute_difference_as_percent_of_the_mean_size": 24.5, "mean_absolute_difference_in_changes_between_members_as_percent_of_their_mean_size": 25.5}, "HSE06 against r²SCAN+rVV10": {"on_each_member's_sign": {"agree": 4, "disagree": 0}, "on_each_pair's_order": {"agree": 6, "disagree": 0}, "mean_difference": -5.95, "mean_absolute_difference_as_percent_of_the_mean_size": 1.4, "mean_absolute_difference_in_changes_between_members_as_percent_of_their_mean_size": 6.6}}}, {"quantity": "the wurtzite phase's gap, in eV", "methods_and_checks": ["DFT, from structures that the learned potential PET-MAD proposed. Each semilocal functional has its own relaxations, and any other method is a single point on those of r²SCAN+rVV10. The gap counts a defect's level. The nearest checks against measurements follow. The HSE06 gap, against AlScN, AlBN, AlYN and ZnMgO films: 12% off on 13 values (mark 10%); the changes are 39% off; 7 of 8 go the right way. This missed our marks."], "members": [{"member": "B", "r²SCAN+rVV10": 5.0, "r²SCAN": 5.01, "PBEsol": 4.23, "LDA": 4.53, "HSE06": 5.75}, {"member": "Y", "r²SCAN+rVV10": 4.48, "r²SCAN": 4.5, "PBEsol": 3.79, "LDA": 4.0, "HSE06": 5.23}, {"member": "La", "r²SCAN+rVV10": 3.76, "r²SCAN": 3.78, "PBEsol": 3.11, "LDA": 3.27, "HSE06": 4.58}, {"member": "In", "r²SCAN+rVV10": 4.11, "r²SCAN": 4.11, "PBEsol": 3.45, "LDA": 3.69, "HSE06": 4.89}], "agreement": {"margin": 0.03, "all methods": {"on_each_member's_sign": {"agree": 4, "disagree": 0}, "on_each_pair's_order": {"agree": 6, "disagree": 0}}, "r²SCAN against r²SCAN+rVV10": {"on_each_member's_sign": {"agree": 4, "disagree": 0}, "on_each_pair's_order": {"agree": 6, "disagree": 0}, "mean_difference": 0.0125, "mean_absolute_difference_as_percent_of_the_mean_size": 0.3, "mean_absolute_difference_in_changes_between_members_as_percent_of_their_mean_size": 1.7}, "PBEsol against r²SCAN+rVV10": {"on_each_member's_sign": {"agree": 4, "disagree": 0}, "on_each_pair's_order": {"agree": 6, "disagree": 0}, "mean_difference": -0.693, "mean_absolute_difference_as_percent_of_the_mean_size": 16.0, "mean_absolute_difference_in_changes_between_members_as_percent_of_their_mean_size": 9.5}, "LDA against r²SCAN+rVV10": {"on_each_member's_sign": {"agree": 4, "disagree": 0}, "on_each_pair's_order": {"agree": 6, "disagree": 0}, "mean_difference": -0.465, "mean_absolute_difference_as_percent_of_the_mean_size": 10.7, "mean_absolute_difference_in_changes_between_members_as_percent_of_their_mean_size": 5.4}, "HSE06 against r²SCAN+rVV10": {"on_each_member's_sign": {"agree": 4, "disagree": 0}, "on_each_pair's_order": {"agree": 6, "disagree": 0}, "mean_difference": 0.775, "mean_absolute_difference_as_percent_of_the_mean_size": 17.9, "mean_absolute_difference_in_changes_between_members_as_percent_of_their_mean_size": 5.9}}}, {"quantity": "the barrier to uniform reversal by the layered hexagonal structure, in meV per formula unit", "methods_and_checks": ["DFT, from structures that the learned potential PET-MAD proposed. Each semilocal functional has its own relaxations, and any other method is a single point on those of r²SCAN+rVV10. A barrier is its top over the starting state, so it leaves out the larger climb from any lower structure on the way. Barriers have no measured values. The nearest checks against measurements follow, for r²SCAN+rVV10. The steepest slope of a uniform reversal's energy against its polarisation, in stress-free cells, against alloy films' coercive fields: 4.0 times as large on 9 values (mark 50%). This missed our marks. In clamped AlScN it's 6 times. Films switch by nuclei and moving walls. That slope's relative changes, against those of coercive fields: the changes are 39% off; 12 of 14 go the right way. This met our marks."], "members": [{"member": "B", "r²SCAN+rVV10": 319.6, "r²SCAN": 328.3, "PBEsol": 285.5, "LDA": 286.2, "HSE06": 321.3}, {"member": "Y", "r²SCAN+rVV10": 287.1, "r²SCAN": 295.9, "PBEsol": 240.0, "LDA": 242.9, "HSE06": 279.1}, {"member": "La", "r²SCAN+rVV10": 306.7, "r²SCAN": 313.4, "PBEsol": 260.1, "LDA": 263.1, "HSE06": 299.8}, {"member": "In", "r²SCAN+rVV10": 289.5, "r²SCAN": 299.1, "PBEsol": 254.4, "LDA": 255.7, "HSE06": 288.1}], "agreement": {"margin": 2.0, "all methods": {"on_each_member's_sign": {"agree": 4, "disagree": 0}, "on_each_pair's_order": {"agree": 6, "disagree": 0}}, "r²SCAN against r²SCAN+rVV10": {"on_each_member's_sign": {"agree": 4, "disagree": 0}, "on_each_pair's_order": {"agree": 6, "disagree": 0}, "mean_difference": 8.45, "mean_absolute_difference_as_percent_of_the_mean_size": 2.8, "mean_absolute_difference_in_changes_between_members_as_percent_of_their_mean_size": 7.7}, "PBEsol against r²SCAN+rVV10": {"on_each_member's_sign": {"agree": 4, "disagree": 0}, "on_each_pair's_order": {"agree": 6, "disagree": 0}, "mean_difference": -40.7, "mean_absolute_difference_as_percent_of_the_mean_size": 13.5, "mean_absolute_difference_in_changes_between_members_as_percent_of_their_mean_size": 44.0}, "LDA against r²SCAN+rVV10": {"on_each_member's_sign": {"agree": 4, "disagree": 0}, "on_each_pair's_order": {"agree": 6, "disagree": 0}, "mean_difference": -38.8, "mean_absolute_difference_as_percent_of_the_mean_size": 12.9, "mean_absolute_difference_in_changes_between_members_as_percent_of_their_mean_size": 36.8}, "HSE06 against r²SCAN+rVV10": {"on_each_member's_sign": {"agree": 4, "disagree": 0}, "on_each_pair's_order": {"agree": 6, "disagree": 0}, "mean_difference": -3.65, "mean_absolute_difference_as_percent_of_the_mean_size": 1.5, "mean_absolute_difference_in_changes_between_members_as_percent_of_their_mean_size": 30.2}}}, {"quantity": "the barrier on the lowest free path found, in meV per formula unit", "methods_and_checks": ["DFT, from structures that the learned potential PET-MAD proposed. Each semilocal functional has its own relaxations, and any other method is a single point on those of r²SCAN+rVV10. A barrier is its top over the starting state, so it leaves out the larger climb from any lower structure on the way. On a free path the rows of atoms needn't reverse in step, so its barrier depends on the cell's size. The main method is r²SCAN+rVV10. The other methods have only the saddle that is highest in the main one. Barriers have no measured values. The nearest checks against measurements follow, for r²SCAN+rVV10. The steepest slope of a uniform reversal's energy against its polarisation, in stress-free cells, against alloy films' coercive fields: 4.0 times as large on 9 values (mark 50%). This missed our marks. In clamped AlScN it's 6 times. Films switch by nuclei and moving walls. That slope's relative changes, against those of coercive fields: the changes are 39% off; 12 of 14 go the right way. This met our marks."], "members": [{"member": "B", "r²SCAN+rVV10": 86.6, "r²SCAN": 83.9, "PBEsol": 84.0, "LDA": 87.2, "HSE06": 84.3}, {"member": "Y", "r²SCAN+rVV10": 82.9, "r²SCAN": 78.5, "PBEsol": 82.1, "LDA": 85.8, "HSE06": 79.5}, {"member": "La", "r²SCAN+rVV10": 77.0, "r²SCAN": 73.4, "PBEsol": 75.2, "LDA": 78.5, "HSE06": 73.7}, {"member": "In", "r²SCAN+rVV10": 92.9, "r²SCAN": 88.9, "PBEsol": 90.6, "LDA": 94.4, "HSE06": 89.3}], "agreement": {"margin": 2.0, "all methods": {"on_each_member's_sign": {"agree": 4, "disagree": 0}, "on_each_pair's_order": {"agree": 5, "disagree": 0, "too_close_to_tell": 1}}, "r²SCAN against r²SCAN+rVV10": {"on_each_member's_sign": {"agree": 4, "disagree": 0}, "on_each_pair's_order": {"agree": 6, "disagree": 0}, "mean_difference": -3.67, "mean_absolute_difference_as_percent_of_the_mean_size": 4.3, "mean_absolute_difference_in_changes_between_members_as_percent_of_their_mean_size": 10.7}, "PBEsol against r²SCAN+rVV10": {"on_each_member's_sign": {"agree": 4, "disagree": 0}, "on_each_pair's_order": {"agree": 5, "disagree": 0, "too_close_to_tell": 1}, "mean_difference": -1.88, "mean_absolute_difference_as_percent_of_the_mean_size": 2.2, "mean_absolute_difference_in_changes_between_members_as_percent_of_their_mean_size": 11.5}, "LDA against r²SCAN+rVV10": {"on_each_member's_sign": {"agree": 4, "disagree": 0}, "on_each_pair's_order": {"agree": 5, "disagree": 0, "too_close_to_tell": 1}, "mean_difference": 1.62, "mean_absolute_difference_as_percent_of_the_mean_size": 1.9, "mean_absolute_difference_in_changes_between_members_as_percent_of_their_mean_size": 13.4}, "HSE06 against r²SCAN+rVV10": {"on_each_member's_sign": {"agree": 4, "disagree": 0}, "on_each_pair's_order": {"agree": 6, "disagree": 0}, "mean_difference": -3.15, "mean_absolute_difference_as_percent_of_the_mean_size": 3.7, "mean_absolute_difference_in_changes_between_members_as_percent_of_their_mean_size": 7.8}}}, {"quantity": "the polarisation that reverses by the layered hexagonal structure, in μC/cm²", "methods_and_checks": ["DFT, from structures that the learned potential PET-MAD proposed. Each semilocal functional has its own relaxations, and any other method is a single point on those of r²SCAN+rVV10. The nearest checks against measurements follow, for r²SCAN+rVV10. The polarisation, against the remanent one of AlScN, AlBN, AlYN, AlGdN, GaScN and ZnMgO films: 7% off on 15 values (mark 10%); the changes are 37% off; 6 of 6 go the right way. This met our marks."], "members": [{"member": "B", "r²SCAN+rVV10": 138.5, "r²SCAN": 138.2, "PBEsol": 137.3, "LDA": 139.5}, {"member": "Y", "r²SCAN+rVV10": 127.7, "r²SCAN": 127.5, "PBEsol": 126.6, "LDA": 128.5}, {"member": "La", "r²SCAN+rVV10": 130.1, "r²SCAN": 129.6, "PBEsol": 128.9, "LDA": 131.0}, {"member": "In", "r²SCAN+rVV10": 132.6, "r²SCAN": 132.3, "PBEsol": 131.8, "LDA": 134.0}], "agreement": {"margin": 0.3, "all methods": {"on_each_member's_sign": {"agree": 4, "disagree": 0}, "on_each_pair's_order": {"agree": 6, "disagree": 0}}, "r²SCAN against r²SCAN+rVV10": {"on_each_member's_sign": {"agree": 4, "disagree": 0}, "on_each_pair's_order": {"agree": 6, "disagree": 0}, "mean_difference": -0.325, "mean_absolute_difference_as_percent_of_the_mean_size": 0.2, "mean_absolute_difference_in_changes_between_members_as_percent_of_their_mean_size": 2.6}, "PBEsol against r²SCAN+rVV10": {"on_each_member's_sign": {"agree": 4, "disagree": 0}, "on_each_pair's_order": {"agree": 6, "disagree": 0}, "mean_difference": -1.07, "mean_absolute_difference_as_percent_of_the_mean_size": 0.8, "mean_absolute_difference_in_changes_between_members_as_percent_of_their_mean_size": 3.7}, "LDA against r²SCAN+rVV10": {"on_each_member's_sign": {"agree": 4, "disagree": 0}, "on_each_pair's_order": {"agree": 6, "disagree": 0}, "mean_difference": 1.03, "mean_absolute_difference_as_percent_of_the_mean_size": 0.8, "mean_absolute_difference_in_changes_between_members_as_percent_of_their_mean_size": 5.4}}}]}